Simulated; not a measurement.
{"formula": "SbO(AsO4)", "space_group": "P2_12_12_1", "property": "piezoelectric response", "method": {"name": "r²SCAN, from the Berry phases and stresses of strained cells, the Born charges and the vibrations at Γ, at 0 K", "program": "dft", "known_error": "In our tests of r²SCAN on three crystals like wurtzite, d₃₃ was 2 to 20% from the measured one, and a soft crystal's coefficients, or those whose electrons' and atoms' parts largely cancel, can be much further off."}, "notes": ["The coefficients are the independent ones of one domain, in Voigt's notation, with x along a and y in the plane of a and b. e is for a held strain, and d for a free crystal.", "The values leave out spin–orbit coupling.", "The remaining notes are on the crystal's structure and ground state.", "The gap in r²SCAN is typically 20 to 30% too narrow, by our tests."], "caution": "The crystal's structure or ground state is in some doubt; see the notes after the results.", "structure": {"cell": {"a": 4.923, "b": 8.789, "c": 9.215}, "sites": [["Sb", "4a", 0.1171, 0.152, 0.3972], ["As", "4a", 0.1069, 0.5291, 0.7879], ["O", "4a", 0.0503, 0.5011, 0.9675], ["O", "4a", 0.0797, 0.8243, 0.0283], ["O", "4a", 0.1778, 0.6123, 0.2454], ["O", "4a", 0.1869, 0.0201, 0.8061], ["O", "4a", 0.2226, 0.706, 0.7494]], "relaxed_in": "r²SCAN", "starting_structure": "a calculated one from the Materials Project"}, "values": {"largest_longitudinal_e_C_per_m2": 0.06, "largest_longitudinal_d_pC_per_N": 0.5, "largest_shear_d_pC_per_N": 1.8, "size_of_hydrostatic_d_pC_per_N": 0.0, "largest_longitudinal_g_mV_m_per_N": 7.4, "largest_thickness_coupling_k2_percent": 0.0, "largest_shear_thickness_coupling_k2_percent": 0.2, "largest_clamped_film_e31f_C_per_m2": 0.1, "largest_harvesting_figure_GPa": 0.1, "e_C_per_m2": {"e14": 0.1, "e25": -0.01, "e36": 0.06}, "d_pC_per_N": {"d14": 1.8, "d25": -0.2, "d36": 0.9}, "elastic_constants_GPa": {"C11": 157, "C12": 41.0, "C13": 50.8, "C22": 76.3, "C23": 53.3, "C33": 105, "C44": 57.0, "C55": 67.2, "C66": 68.8}}, "ground_state": {"method": "r²SCAN", "program": "dft", "energy_above_hull_meV_per_atom": 0, "magnetic_order": "none"}, "notes_on_the_results": {"notes": ["The longitudinal e is largest in size along (x, y, z) = (0.58, 0.58, 0.58), at +0.06 C/m². Of that, −0.03 comes from the electrons with the atoms held, and +0.09 from the atoms' shifts, to which the vibration at 265 cm⁻¹ (84% O, by kinetic energy) gives +0.08.", "A plate's most nearly longitudinal thickness vibration has a coupling k² of under 0.1%, however the plate is cut. A shear thickness vibration's k² is up to 0.2%, with the normal along (x, y, z) = (0.68, 0.00, 0.73). Its motion is along (x, y, z) = (0.00, 1.00, 0.00), with an e of 0.08 C/m² in size and a stiffness at zero field of 62.4 GPa. The static permittivity along that normal is 7.8.", "In a film that its substrate holds in the plane, the transverse coefficient e₃₁,f, which is the charge on its faces for a stretch in the plane, is up to 0.10 C/m² in size, with the film's normal along a. With that normal, e₃₁,f is −0.10 C/m² for a stretch along (x, y, z) = (0.00, 0.71, −0.71), against +0.10 for one across that. Of the −0.10, +0.04 comes from the electrons with the atoms held, and −0.14 from the atoms' shifts, to which the vibration at 225 cm⁻¹ (62% O, 26% Sb and 12% As, by kinetic energy) gives −0.12. The harvesting figure e₃₁,f²/ε is up to 0.1 GPa, with the normal along a, where the film's relative permittivity is 8.4.", "In size, the largest longitudinal d is 0.5 pC/N, along (x, y, z) = (0.58, 0.58, 0.58). The largest voltage coefficient g of a plate with electrodes on its faces, which is d over the free crystal's permittivity, both along its normal, is 7.4 mV m/N, along (x, y, z) = (0.55, 0.60, 0.58). The largest shear coefficient of any cut is 1.8 pC/N in size, with the field along a, and the shear in the plane normal to the field. The crystal isn't polar, so an equal pressure on all sides gives no polarisation.", "The remaining notes are on the crystal's structure and ground state.", "Only estimates put some other structures of this formula higher, so one may still be lower. They rest partly on a stored DFT result in the DFT code's r²SCAN+rVV10, shifted by a fit to the scale of the DFT code's r²SCAN, and partly on a structure that a learned potential relaxed, and DFT didn't."]}, "run_times": {"this_property": ["r²SCAN DFPT Γ-point phonons, permittivity and Born charges with their ground state (28 atoms, 54 k-points, further k-points of its own for the field's response): 2.5 min on 16 vCPUs (AMD EPYC).", "r²SCAN single point with Berry-phase polarisation, 7 runs (28 atoms, 45 k-points): 2.1 to 3.2 min each on 4 vCPUs (AMD EPYC), summing to 20 min.", "Together these used 2.0 vCPU-hours."]}}